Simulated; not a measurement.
{"material": "Au₂Ga on diamond(001)", "family": "contacts to diamond", "design": {"semiconductor": "diamond", "face": "(001)", "contact": "Au2Ga", "termination": null}, "name": "Au₂Ga on diamond(001)", "semiconductor": "diamond", "semiconductor_face": "(001)", "contact": "Au2Ga", "contact_structure": "relaxed from COD 1510410", "contact_space_group": "Cmc2_1", "spin": "none, so any magnetic order is left out", "terminating_element": null, "segregated_element": null, "method": "Periodic cells of alternating semiconductor and contact, each with two interfaces and its own orientation of the contact, which takes the strain. The learned potential PET-MAD chose each cell's endings and arrangement. Our DFT code then relaxed all but the semiconductor's middle in r²SCAN (PAW, 480 eV). A barrier joins r²SCAN's Fermi level to the bulk's HSE06 band edges through the electrostatic potential in that middle, with spin–orbit coupling in the valence edge. It and the interface energy are means of the cell's two interfaces. The interface energy is against the bulk semiconductor and the strained contact, whose strain energy is the learned potential's, at the chemical potentials given, which are in the middle of any range that is left free, and against the pure element for any added atoms. That with no reservoir has each cell at the potentials that favour it least, of those that the two crystals allow. A relaxation has settled once its forces are under 0.12 eV/Å and the next step promises under 0.03 eV, or once they are under 0.35 eV/Å and two steps have gained under 0.03 eV.", "check_against_measurements": {"summary": "This method failed its comparison with measurements on such contacts. Against published hole barriers of 38 contacts on bare or terminated diamond, it was 0.62 eV off (root mean square), and 0.31 eV too high on average. The difference between two contacts or terminations was 0.66 eV off, which ties with the 0.67 eV of predicting none. Compounds and interface energies are unchecked. That comparison came before terminated faces were made to keep their order, and a rerun of most of those cases was no better. The calculated gap is 5.30 eV, against a measured 5.47 (as quoted by Baumann and Nemanich, Journal of Applied Physics 83, 2072, 1998). So these values are this method's, and aren't known to be a real contact's.", "properties": {}}, "notes": ["with one cell, the barrier is that of the arrangement found, and another search could give a different one", "every interface is clean and at 0 K; the search lets the outer 3 to 4 Å of each crystal mix, which for a reactive metal can take up most or all of the contact, as that may be only 11 Å thick", "the search is short and can miss the lowest arrangement, and the barriers have no image lowering or band bending", "the k-mesh is shifted to leave out the zone's centre, so states at a band's very edge aren't sampled; a negative barrier means that the Fermi level lies in the band, and its size is rough", "VASP supplied the band edges' small steps from the k-mesh to the true extrema, and the spin–orbit shift"], "caution": "Some of these results are doubtful; see the notes after them.", "electron_barrier_eV": 4.52, "hole_barrier_eV": 0.78, "hse06_band_gap_eV": 5.3, "interface_energy_J_per_m2": 3.9, "interface_energy_with_no_reservoir_J_per_m2": 3.96, "values_are": "means over the cells", "cells_without_a_result": 0, "barrier_standard_error_eV": 0.14, "barrier_standard_error_is": "from the 0.14 eV by which such a contact's cells usually scatter", "chemical_potentials_against_the_elements_eV": {"C": 0.0, "Au": -0.1, "Ga": -0.21}, "cells": [{"contact_face": "(010)", "contact_strains_percent": [5.8, 3.7], "area_angstrom2": 50.7, "formula": "C176Au34Ga19", "electron_barrier_eV": 4.52, "hole_barrier_eV": 0.78, "interface_energy_J_per_m2": 3.9, "rough_electron_barriers_at_the_semiconductors_upper_and_lower_faces_from_the_field_in_its_middle_eV": [4.62, 4.41], "k_mesh": [4, 4, 1], "largest_force_eV_per_angstrom": 0.222, "relaxation_settled": true, "thickest_mixed_layer_angstrom": 0.0, "contact_atoms": 53, "contact_atoms_over_3.6_angstrom_from_the_semiconductors": 41, "structure_from_the_learned_potential": {"lattice_angstrom": [[5.035, 5.035, 0.0], [-5.035, 5.035, 0.0], [0.844, 3.812, 39.154]], "species": ["Au", "Au", "Ga", "Ga", "Au", "Au", "Au", "Ga", "Au", "Ga", "Au", "C", "C", "C", "C", "C", "C", "C", "C", "C", "C", "C", "C", "C", "C", "C", "C", "C", "C", "C", "C", "C", "C", "C", "C", "C", "C", "C", "C", "C", "C", "C", "C", "C", "C", "C", "C", "C", "C", "C", "C", "C", "C", "C", "C", "C", "C", "C", "C", "C", "C", "C", "C", "C", "C", "C", "C", "C", "C", "C", "C", "C", "C", "C", "C", "C", "C", "C", "C", "C", "C", "C", "C", "C", "C", "C", "C", "C", "C", "C", "C", "C", "C", "C", "C", "C", "C", "C", "C", "C", "C", "C", "C", "C", "C", "C", "C", "C", "C", "C", "C", "C", "C", "C", "C", "C", "C", "C", "C", "C", "C", "C", "C", "C", "C", "C", "C", "C", "C", "C", "C", "C", "C", "C", "C", "C", "C", "C", "C", "C", "C", "C", "C", "C", "C", "C", "C", "C", "C", "C", "C", "C", "C", "C", "C", "C", "C", "C", "C", "C", "C", "C", "C", "C", "C", "C", "C", "C", "C", "C", "C", "C", "C", "C", "C", "C", "C", "C", "C", "C", "C", "C", "C", "C", "C", "C", "C", "Ga", "Au", "Ga", "Ga", "Au", "Au", "Au", "Au", "Au", "Au", "Ga", "Ga", "Ga", "Ga", "Au", "Au", "Au", "Au", "Au", "Au", "Ga", "Ga", "Au", "Au", "Au", "Au", "Ga", "Ga", "Au", "Au", "Au", "Au", "Au", "Au", "Ga", "Ga", "Ga", "Ga", "Au", "Au", "Au", "Au"], "cartesian_positions_angstrom": [[1.699, 4.646, -14.069], [-0.958, 1.812, -14.052], [-2.751, 3.664, -13.464], [-0.434, 6.325, -13.334], [-3.178, 6.85, -13.269], [0.154, 8.437, -11.917], [2.422, 6.244, -11.813], [2.643, 3.668, -11.686], [0.09, 4.431, -11.61], [-0.029, 1.026, -11.637], [-2.602, 5.02, -11.272], [2.514, 6.817, -9.753], [2.52, 3.249, -9.732], [0.006, 3.343, -9.729], [0.004, 1.727, -9.735], [-2.521, 3.398, -9.68], [-2.518, 6.662, -9.684], [-0.0, 8.277, -9.628], [-0.011, 6.824, -9.588], [-1.259, 1.379, -8.94], [1.265, 3.653, -8.917], [1.264, 6.396, -8.932], [-1.279, 8.706, -8.915], [-1.253, 3.703, -8.903], [1.253, 1.346, -8.892], [1.266, 8.726, -8.88], [-1.266, 6.365, -8.887], [3.768, 5.047, -8.114], [1.275, 5.029, -8.107], [-3.789, 5.036, -8.072], [-1.252, 5.034, -8.079], [-1.264, 2.527, -7.913], [1.255, 2.507, -7.898], [1.274, 7.553, -7.881], [-1.273, 7.554, -7.882], [2.524, 5.03, -7.175], [0.002, 5.037, -7.167], [5.023, 5.038, -7.166], [-2.513, 5.043, -7.148], [2.523, 7.558, -7.044], [-0.006, 2.516, -7.062], [0.002, 7.557, -7.049], [2.509, 2.514, -7.051], [-2.524, 6.287, -6.207], [-0.012, 1.246, -6.22], [2.514, 3.788, -6.225], [-0.001, 3.794, -6.224], [2.526, 6.272, -6.223], [-2.507, 3.8, -6.209], [0.005, 8.826, -6.219], [0.005, 6.284, -6.223], [3.774, 6.281, -5.327], [1.258, 3.792, -5.338], [1.261, 6.279, -5.336], [-3.769, 3.795, -5.327], [-1.254, 3.796, -5.322], [-1.256, 6.286, -5.328], [-3.786, 6.281, -5.334], [3.778, 3.788, -5.338], [1.256, 7.552, -4.452], [-1.26, 7.559, -4.444], [1.26, 2.52, -4.454], [-1.257, 2.52, -4.45], [1.26, 5.034, -4.442], [3.772, 5.033, -4.443], [-3.777, 5.041, -4.439], [-1.253, 5.04, -4.438], [0.0, 0.0, -3.561], [0.0, 2.518, -3.561], [-2.518, 2.518, -3.561], [-2.518, 5.036, -3.561], [2.518, 2.518, -3.561], [2.518, 5.036, -3.561], [0.0, 5.036, -3.561], [0.0, 7.553, -3.561], [0.0, 1.259, -2.67], [0.0, 3.777, -2.67], [-2.518, 3.777, -2.67], [-2.518, 6.294, -2.67], [2.518, 3.777, -2.67], [2.518, 6.294, -2.67], [0.0, 6.294, -2.67], [0.0, 8.812, -2.67], [-3.777, 3.777, -1.78], [1.259, 1.259, -1.78], [-1.259, 1.259, -1.78], [-1.259, 3.777, -1.78], [-1.259, 6.294, -1.78], [3.777, 3.777, -1.78], [1.259, 3.777, -1.78], [1.259, 6.294, -1.78], [-3.777, 5.036, -0.89], [1.259, 2.518, -0.89], [-1.259, 2.518, -0.89], [-1.259, 5.036, -0.89], [-1.259, 7.553, -0.89], [3.777, 5.036, -0.89], [1.259, 5.036, -0.89], [1.259, 7.553, -0.89], [-2.518, 2.518, 0.0], [-2.518, 5.036, 0.0], [0.0, 0.0, 0.0], [0.0, 2.518, 0.0], [0.0, 5.036, 0.0], [0.0, 7.553, 0.0], [2.518, 2.518, 0.0], [2.518, 5.036, 0.0], [-2.518, 3.777, 0.89], [-2.518, 6.294, 0.89], [0.0, 1.259, 0.89], [0.0, 3.777, 0.89], [0.0, 6.294, 0.89], [0.0, 8.812, 0.89], [2.518, 3.777, 0.89], [2.518, 6.294, 0.89], [-1.259, 1.259, 1.78], [-1.259, 3.777, 1.78], [-3.777, 3.777, 1.78], [1.259, 1.259, 1.78], [1.259, 3.777, 1.78], [1.259, 6.294, 1.78], [-1.259, 6.294, 1.78], [3.777, 3.777, 1.78], [-1.259, 2.518, 2.67], [-1.259, 5.036, 2.67], [-3.777, 5.036, 2.67], [1.259, 2.518, 2.67], [1.259, 5.036, 2.67], [1.259, 7.553, 2.67], [-1.259, 7.553, 2.67], [3.777, 5.036, 2.67], [0.0, 0.0, 3.561], [0.0, 2.518, 3.561], [-2.518, 2.518, 3.561], [-2.518, 5.036, 3.561], [2.518, 2.518, 3.561], [2.518, 5.036, 3.561], [0.0, 5.036, 3.561], [0.0, 7.553, 3.561], [2.514, 3.762, 4.448], [0.003, 1.271, 4.451], [0.003, 6.308, 4.448], [-2.51, 6.308, 4.45], [0.002, 3.764, 4.448], [-2.515, 3.763, 4.45], [2.517, 6.309, 4.451], [-0.004, 8.798, 4.451], [1.256, 6.315, 5.34], [-3.769, 6.308, 5.337], [1.254, 8.798, 5.336], [1.263, 3.763, 5.35], [-1.254, 1.27, 5.344], [-1.269, 8.799, 5.34], [-1.251, 3.761, 5.336], [-1.258, 6.312, 5.346], [-3.781, 5.035, 6.173], [1.26, 5.041, 6.178], [-1.258, 5.03, 6.176], [3.769, 5.03, 6.183], [1.252, 7.557, 6.28], [1.27, 2.511, 6.3], [-1.243, 2.524, 6.281], [-1.269, 7.564, 6.299], [-2.523, 5.027, 7.024], [0.001, 5.036, 7.026], [2.512, 5.04, 7.039], [-0.002, 0.002, 7.025], [-2.514, 2.525, 7.176], [0.03, 2.523, 7.222], [-0.023, 7.552, 7.211], [2.519, 2.516, 7.255], [2.526, 6.235, 7.982], [-2.512, 3.846, 7.996], [-0.018, 6.2, 8.021], [0.01, 1.162, 8.019], [0.017, 3.882, 8.032], [-0.009, 8.907, 8.032], [-2.526, 6.161, 8.062], [2.523, 3.902, 8.086], [1.264, 5.93, 8.781], [-3.771, 4.153, 8.8], [3.781, 5.93, 8.808], [-1.253, 4.146, 8.82], [-1.266, 5.786, 8.852], [1.259, 4.309, 8.879], [-3.79, 5.768, 8.866], [3.787, 4.306, 8.876], [-1.286, 2.506, 10.235], [1.21, 7.522, 10.407], [-1.367, 6.467, 10.691], [1.379, 4.048, 10.88], [1.204, 1.285, 10.967], [-1.134, 9.005, 11.012], [0.186, 5.81, 12.478], [2.904, 6.026, 12.693], [-3.263, 3.858, 12.672], [-0.306, 3.065, 12.612], [-0.755, 8.827, 13.482], [-3.263, 6.39, 13.451], [0.749, 4.892, 14.824], [-2.102, 2.758, 14.757], [-1.182, 6.756, 14.883], [-3.913, 4.545, 15.371], [0.441, 2.406, 15.421], [3.28, 5.206, 15.451], [-1.222, 4.494, 16.758], [1.158, 6.88, 16.683], [-3.049, 6.323, 17.246], [-0.628, 8.731, 17.249], [1.725, 3.969, 17.589], [-1.005, 1.684, 17.826], [-3.469, 4.1, 18.72], [-0.868, 6.586, 18.827], [-0.481, 3.838, 19.247], [1.832, 6.319, 19.188], [1.267, 1.951, 19.756], [3.767, 4.49, 19.717], [-1.942, 5.03, 21.015], [0.593, 7.723, 21.128], [-1.517, 2.035, 21.189], [1.168, 4.751, 21.243], [-4.551, 5.273, 21.721], [-2.041, 7.748, 21.693], [-0.774, 3.938, 23.075], [1.698, 6.547, 23.293], [-2.681, 5.906, 23.623], [-0.22, 8.417, 23.795], [-0.579, 1.389, 23.784], [1.804, 3.764, 23.819]]}, "structure_relaxed_in_r2scan": {"lattice_angstrom": [[5.035, 5.035, 0.0], [-5.035, 5.035, 0.0], [0.82, 3.941, 39.043]], "species": ["Au", "Au", "Ga", "Ga", "Au", "Au", "Au", "Ga", "Au", "Ga", "Au", "C", "C", "C", "C", "C", "C", "C", "C", "C", "C", "C", "C", "C", "C", "C", "C", "C", "C", "C", "C", "C", "C", "C", "C", "C", "C", "C", "C", "C", "C", "C", "C", "C", "C", "C", "C", "C", "C", "C", "C", "C", "C", "C", "C", "C", "C", "C", "C", "C", "C", "C", "C", "C", "C", "C", "C", "C", "C", "C", "C", "C", "C", "C", "C", "C", "C", "C", "C", "C", "C", "C", "C", "C", "C", "C", "C", "C", "C", "C", "C", "C", "C", "C", "C", "C", "C", "C", "C", "C", "C", "C", "C", "C", "C", "C", "C", "C", "C", "C", "C", "C", "C", "C", "C", "C", "C", "C", "C", "C", "C", "C", "C", "C", "C", "C", "C", "C", "C", "C", "C", "C", "C", "C", "C", "C", "C", "C", "C", "C", "C", "C", "C", "C", "C", "C", "C", "C", "C", "C", "C", "C", "C", "C", "C", "C", "C", "C", "C", "C", "C", "C", "C", "C", "C", "C", "C", "C", "C", "C", "C", "C", "C", "C", "C", "C", "C", "C", "C", "C", "C", "C", "C", "C", "C", "C", "C", "Ga", "Au", "Ga", "Ga", "Au", "Au", "Au", "Au", "Au", "Au", "Ga", "Ga", "Ga", "Ga", "Au", "Au", "Au", "Au", "Au", "Au", "Ga", "Ga", "Au", "Au", "Au", "Au", "Ga", "Ga", "Au", "Au", "Au", "Au", "Au", "Au", "Ga", "Ga", "Ga", "Ga", "Au", "Au", "Au", "Au"], "cartesian_positions_angstrom": [[1.799, 4.683, -14.068], [-0.838, 1.856, -13.992], [-2.654, 3.632, -13.408], [-0.278, 6.269, -13.304], [-3.076, 6.835, -13.278], [0.142, 8.364, -11.871], [2.335, 6.281, -11.826], [2.654, 3.728, -11.684], [0.065, 4.217, -11.716], [-0.077, 0.904, -11.612], [-2.574, 5.044, -11.283], [2.517, 6.82, -9.764], [2.526, 3.266, -9.747], [-0.002, 3.33, -9.746], [-0.004, 1.702, -9.74], [-2.51, 3.393, -9.684], [-2.522, 6.668, -9.687], [0.002, 8.291, -9.643], [0.002, 6.832, -9.586], [-1.265, 1.361, -8.948], [1.266, 3.674, -8.95], [1.276, 6.391, -8.941], [-1.273, 8.71, -8.93], [-1.249, 3.703, -8.911], [1.248, 1.333, -8.91], [1.266, 8.741, -8.903], [-1.261, 6.361, -8.909], [3.767, 5.037, -8.132], [1.27, 5.034, -8.136], [-3.786, 5.039, -8.102], [-1.248, 5.033, -8.104], [-1.257, 2.519, -7.927], [1.255, 2.517, -7.929], [1.273, 7.558, -7.901], [-1.27, 7.555, -7.902], [2.518, 5.033, -7.196], [0.007, 5.035, -7.189], [5.031, 5.034, -7.186], [-2.518, 5.035, -7.178], [2.526, 7.55, -7.063], [0.0, 2.518, -7.078], [-0.0, 7.551, -7.064], [2.51, 2.513, -7.066], [-2.523, 6.276, -6.229], [-0.005, 1.244, -6.238], [2.519, 3.791, -6.236], [0.006, 3.791, -6.237], [2.518, 6.274, -6.232], [-2.513, 3.793, -6.23], [-0.003, 8.828, -6.232], [0.002, 6.276, -6.232], [3.777, 6.277, -5.342], [1.261, 3.79, -5.344], [1.258, 6.277, -5.341], [-3.776, 3.791, -5.341], [-1.255, 3.792, -5.342], [-1.261, 6.276, -5.342], [-3.781, 6.275, -5.342], [3.776, 3.79, -5.343], [1.259, 7.551, -4.456], [-1.259, 7.551, -4.458], [1.258, 2.515, -4.457], [-1.258, 2.517, -4.456], [1.26, 5.033, -4.445], [3.776, 5.033, -4.446], [-3.777, 5.034, -4.445], [-1.258, 5.034, -4.445], [0.0, 0.0, -3.561], [0.0, 2.518, -3.561], [-2.518, 2.518, -3.561], [-2.518, 5.036, -3.561], [2.518, 2.518, -3.561], [2.518, 5.036, -3.561], [0.0, 5.036, -3.561], [0.0, 7.553, -3.561], [0.0, 1.259, -2.67], [0.0, 3.777, -2.67], [-2.518, 3.777, -2.67], [-2.518, 6.294, -2.67], [2.518, 3.777, -2.67], [2.518, 6.294, -2.67], [0.0, 6.294, -2.67], [0.0, 8.812, -2.67], [-3.777, 3.777, -1.78], [1.259, 1.259, -1.78], [-1.259, 1.259, -1.78], [-1.259, 3.777, -1.78], [-1.259, 6.294, -1.78], [3.777, 3.777, -1.78], [1.259, 3.777, -1.78], [1.259, 6.294, -1.78], [-3.777, 5.036, -0.89], [1.259, 2.518, -0.89], [-1.259, 2.518, -0.89], [-1.259, 5.036, -0.89], [-1.259, 7.553, -0.89], [3.777, 5.036, -0.89], [1.259, 5.036, -0.89], [1.259, 7.553, -0.89], [-2.518, 2.518, 0.0], [-2.518, 5.036, 0.0], [0.0, 0.0, 0.0], [0.0, 2.518, 0.0], [0.0, 5.036, 0.0], [0.0, 7.553, 0.0], [2.518, 2.518, 0.0], [2.518, 5.036, 0.0], [-2.518, 3.777, 0.89], [-2.518, 6.294, 0.89], [0.0, 1.259, 0.89], [0.0, 3.777, 0.89], [0.0, 6.294, 0.89], [0.0, 8.812, 0.89], [2.518, 3.777, 0.89], [2.518, 6.294, 0.89], [-1.259, 1.259, 1.78], [-1.259, 3.777, 1.78], [-3.777, 3.777, 1.78], [1.259, 1.259, 1.78], [1.259, 3.777, 1.78], [1.259, 6.294, 1.78], [-1.259, 6.294, 1.78], [3.777, 3.777, 1.78], [-1.259, 2.518, 2.67], [-1.259, 5.036, 2.67], [-3.777, 5.036, 2.67], [1.259, 2.518, 2.67], [1.259, 5.036, 2.67], [1.259, 7.553, 2.67], [-1.259, 7.553, 2.67], [3.777, 5.036, 2.67], [0.0, 0.0, 3.561], [0.0, 2.518, 3.561], [-2.518, 2.518, 3.561], [-2.518, 5.036, 3.561], [2.518, 2.518, 3.561], [2.518, 5.036, 3.561], [0.0, 5.036, 3.561], [0.0, 7.553, 3.561], [2.515, 3.764, 4.452], [-0.0, 1.273, 4.452], [-0.005, 6.308, 4.451], [-2.516, 6.308, 4.452], [-0.001, 3.762, 4.453], [-2.521, 3.762, 4.451], [2.52, 6.308, 4.452], [-0.004, 8.798, 4.45], [1.254, 6.309, 5.337], [-3.773, 6.307, 5.341], [1.252, 8.796, 5.338], [1.26, 3.761, 5.343], [-1.255, 1.274, 5.341], [-1.266, 8.8, 5.343], [-1.258, 3.771, 5.34], [-1.263, 6.314, 5.346], [-3.782, 5.032, 6.176], [1.256, 5.035, 6.176], [-1.263, 5.043, 6.182], [3.775, 5.036, 6.182], [1.244, 7.554, 6.28], [1.265, 2.517, 6.296], [-1.248, 2.521, 6.278], [-1.279, 7.559, 6.3], [-2.527, 5.033, 7.026], [-0.0, 5.038, 7.026], [2.514, 5.034, 7.031], [-0.003, -0.0, 7.031], [-2.519, 2.518, 7.178], [0.024, 2.519, 7.218], [-0.032, 7.559, 7.215], [2.508, 2.52, 7.254], [2.51, 6.23, 7.984], [-2.522, 3.84, 7.986], [-0.012, 6.216, 8.019], [0.008, 1.167, 8.028], [0.009, 3.873, 8.023], [-0.018, 8.899, 8.04], [-2.521, 6.177, 8.057], [2.514, 3.894, 8.083], [1.255, 5.928, 8.786], [-3.77, 4.172, 8.781], [3.768, 5.928, 8.818], [-1.263, 4.136, 8.813], [-1.262, 5.802, 8.836], [1.25, 4.286, 8.87], [-3.78, 5.785, 8.864], [3.774, 4.294, 8.877], [-1.318, 2.526, 10.202], [1.174, 7.549, 10.402], [-1.321, 6.453, 10.691], [1.344, 3.879, 10.833], [1.236, 1.17, 10.997], [-1.143, 9.034, 11.035], [0.29, 5.78, 12.408], [2.997, 5.864, 12.919], [-3.217, 3.74, 12.738], [-0.382, 3.023, 12.551], [-0.667, 8.695, 13.582], [-3.186, 6.272, 13.45], [0.998, 4.758, 14.685], [-2.087, 2.716, 14.836], [-1.104, 6.525, 14.863], [-3.9, 4.401, 15.502], [0.491, 2.336, 15.313], [3.477, 5.304, 15.664], [-1.173, 4.317, 16.806], [1.132, 6.644, 16.656], [-2.745, 6.415, 17.124], [-0.695, 8.479, 17.211], [1.75, 3.984, 17.469], [-0.508, 1.735, 18.0], [-3.545, 4.26, 18.457], [-0.592, 6.467, 18.906], [-0.205, 3.918, 19.389], [2.139, 6.492, 19.084], [1.876, 2.376, 19.796], [3.971, 4.577, 19.744], [-2.074, 4.971, 20.808], [0.886, 7.88, 21.061], [-1.244, 2.18, 21.131], [1.445, 4.997, 21.273], [-4.447, 5.456, 21.735], [-1.71, 7.937, 21.83], [-0.674, 4.127, 22.935], [1.913, 6.662, 23.283], [-2.472, 6.036, 23.459], [-0.05, 8.542, 23.752], [-0.361, 1.613, 23.829], [1.794, 3.801, 23.861]]}}], "notes_on_the_results": {"notes": ["the search could add or remove atoms at the chemical potentials given, as if from a reservoir, and the interface energy includes what that gained; had the two crystals been their only source, with pure elements left over, the same cells would give 3.96 J/m², or less if those elements reacted in turn", "the learned potential has this contact's own cell up to 4% from r²SCAN's, so its choice of cells, and the strain energy that the interface energy rests on, are less sure"]}, "run_times": ["structure search with the learned potential PET-MAD (229 atoms): 1,421 s on 16 vCPUs (AMD EPYC).", "r²SCAN relaxation in our DFT code (229 atoms): 555 s on 16 vCPUs (AMD EPYC).", "r²SCAN single point in our DFT code (229 atoms): 726 s on 16 vCPUs (AMD EPYC)."]}